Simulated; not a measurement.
{"formula": "Nb5MoSn2", "space_group": "P-4m2", "property": "surface energy and work function", "of": {"face": "(0 0 1)", "termination": "half a plane of Nb, with Nb2Sn at 1.33 Å beneath it as cut"}, "method": {"name": "r²SCAN on a slab", "program": "dft", "known_error": "In our r²SCAN tests, work functions were 0.2 eV too low on average and up to 0.7 (37 faces of 16 crystals), and five elements' mean surface energies within 21% of measurement; compounds' are untested."}, "notes": ["The surface stress is rough: in our test on one face of a metal, it went from 0.8 to 1.9 N/m with the mesh and the thickness.", "The cut leaves half of one plane on each side, and a face that ends in a whole plane can have very different values.", "The cut breaks 29.0 Nb–Nb (3.22 to 3.25 Å), 21.7 Nb–Sn (2.94 to 2.95 Å) and 3.6 Nb–Mo (2.64 Å) bonds per nm², for the two new faces together.", "The slab is bare and stoichiometric. A learned potential (PET-OMat) chose its cut and starting positions, from which r²SCAN relaxed it. A reconstruction may have been missed, and no other thickness was tried.", "The values leave out spin–orbit coupling."], "structure": {"cell": {"a": 5.256, "c": 5.281}, "sites": [["Nb", "1a", 0, 0, 0], ["Nb", "4k", 0.2481, 0.5, 0.2517], ["Mo", "1d", 0, 0, 0.5], ["Sn", "2g", 0, 0.5, 0.7499]], "relaxed_in": "r²SCAN", "starting_structure": "a guess, made by putting other elements into another crystal's structure, and relaxing or resizing it with learned potentials", "slab": {"atoms": 48, "thickness_A": 15.8, "surface_cell": {"a": 7.43, "b": 7.43, "gamma": 90.0}}}, "values": {"surface_energy_J_per_m2": 2.13, "work_function_eV": 3.97, "tensile_surface_stress_averaged_over_directions_N_per_m": 1.8, "outer_atoms_move_out_from_slab_middle_A": {"Nb": -0.27}}, "ground_state": {"method": "r²SCAN", "program": "dft", "energy_above_hull_meV_per_atom": 0, "magnetic_order": "none"}, "notes_on_the_results": {"notes": ["Another cut of this face gives 2.21 J/m², as the mean of its two sides.", "Another cut of this face gives 2.17 J/m²."]}, "run_times": {"this_property": ["The learned potential PET-OMat, first guess at the structure, which DFT may not use (8 atoms): 10 s on 4 vCPUs (AMD EPYC).", "The learned potential PET-OMat, screening and relaxations of candidate slabs, 3 runs (at most 112 atoms): from 49 s (1 face) to 2.1 min (12 faces) on 16 vCPUs, summing to 4.0 min.", "r²SCAN relaxation in a fixed cell, 8 runs (cell with vacuum): from 28 s (24 atoms, 49 k-points, 6 steps) to 2.2 min (48 atoms, 28 k-points, 8 steps) on 16 vCPUs, summing to 7.6 min.", "r²SCAN single point, 11 runs: from 19 s (16 atoms, 832 k-points) to 3.5 min (48 atoms, 66 k-points, cell with vacuum) on 16 vCPUs, summing to 13 min.", "r²SCAN single point, 3 runs (8 atoms): from 41 s (1,573 k-points) to 1.9 min (1,584 k-points) on 4 vCPUs (Intel Xeon), summing to 3.9 min.", "Together these used 6.7 vCPU-hours.", "These runs were for 8 cuts of its faces together."]}}